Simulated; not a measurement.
{"fragment": "HI", "formula": "HI", "face": "D0₂₃-ZrAl₃(110)", "about": "Part of a network of reactions for the thermal atomic layer deposition of ZrAl3 on itself. The slab was cut from the crystal at rev-vdW-DF2's lattice (a = 4.007, c = 17.296 Å), and is 8.6 Å thick, with its lowest 57% of atoms held and Al outermost. In rev-vdW-DF2 it had the lowest surface energy of 26 endings of 5 low-index faces that aren't polar, each in its smallest cell, at chemical potentials midway between those of the film's equilibria with its two neighbouring solids. In rev-vdW-DF2's tests of this slab with Cl, CO and an adatom, a finer k-mesh than the energies' moved an energy of adsorption by up to 0.03 eV (1.9%), a wider cell (where the site was the same) by 0.01 eV (0.7%), and more held layers by 0.05 eV (3.6%), where the percentages are of those energies' mean size. The film is taken to be this form of the crystal, though it may grow in another, or be amorphous.", "method": "Plane-wave PAW DFT. rev-vdW-DF2 made the structures and vibrations, from starts that learned potentials proposed, and r²SCAN+rVV10, optB88-vdW and RPBE are single points on those structures. optB88-vdW is close kin to rev-vdW-DF2, so their agreement shows little, and RPBE has no dispersion, so it binds large fragments too weakly. A star marks what is adsorbed. Each fragment is alone in its cell on a clean face, where a film that grows is crowded and rough. Energies are electronic, with no zero-point energy unless they say so. The slab is Al66Zr18, with its lowest 48 atoms held, in a cell of 1.47 nm² by 25 Å, with a dipole correction. Its k-mesh is 2×2 shifted for structures and 3×3 shifted for energies, which are extrapolated from a Gaussian smearing of 0.2 eV. Each energy had a search for lower electronic states. rev-vdW-DF2's also tested for a magnet, and the other methods have spin only where it found one. Free molecules and solids were relaxed in rev-vdW-DF2 too, in cells and meshes of their own, and each method has one cutoff for them and the slab. Atoms count as bonded within 1.22 times the sum of their covalent radii plus 0.1 Å, and hollows of different stacking aren't told apart. Wavenumbers are with the slab held still, so by the reduced mass the stretch of a bond to one of its atoms is too low, by up to about half where that atom is much the lighter.", "search": "The learned potential PET-MAD relaxed 32 starts, which were made by docking it at random sites. It then tried 16 changes to the lowest. Another learned potential relaxed 48 more starts. DFT relaxed 6 of the proposed structures.", "known_errors": ["Against 9 binding energies of H, O and small molecules on Ru, Rh and Ir, derived from measurements, the mean absolute error was 0.33 eV (29% of the mean size) in rev-vdW-DF2, 0.49 (43%) in r²SCAN+rVV10, 0.33 (29%) in optB88-vdW and 0.29 (25%) in RPBE. In rev-vdW-DF2, all of them were too strong. RPBE's error is mostly that of NH₃ and two alkanes, which it binds too weakly or not at all. In rev-vdW-DF2, 7 differences between them of over 0.2 eV (0.61 on average) were 25% off, and 100% had the right sign. So rev-vdW-DF2 missed our pass mark (0.2 eV and 25%, with differences under 50% off and 85% right in sign). Trends between faces are barely tested. No measured case had a halogen, a precursor or a large ligand, or was on Mo or a compound.", "A random 75 early fragments were searched again, about three times as hard and from another seed. In rev-vdW-DF2 that found a state over 0.1 eV lower (3% of a mean formation energy) in 6 of them, by at most 0.8 eV. The larger ones among them had had about 50 to 65 starts on PET-MAD, where later ones have 112."], "first_starts_that_became_something_else_on_PET-MAD": {"H* + I*": 21}, "adsorption_energy_eV": {"reaction": "HI(g) → HI*", "rev-vdW-DF2": -0.38, "r²SCAN+rVV10": -0.36, "optB88-vdW": -0.41, "RPBE": -0.03, "range": "0.38 eV, 129% of their mean size (0.05 eV without RPBE)", "signs": "too near zero to tell"}, "desorption": {"about": "Whole, by detailed balance with an ideal gas, assuming that every collision sticks with no barrier, on 15 sites a nm². It may react sooner. The adsorbate's atoms vibrate harmonically on a rigid slab, with imaginary modes and those under 50 cm⁻¹ raised to that, which understates the entropy of what is loosely bound.", "°C": [200, 300, 400], "rev-vdW-DF2_zero_point_change_on_adsorbing_eV": -0.01, "free_energy_of_adsorption_at_10_Pa_eV": {"rev-vdW-DF2": [0.64, 0.86, 1.07], "r²SCAN+rVV10": [0.67, 0.89, 1.1], "optB88-vdW": [0.62, 0.84, 1.05]}, "log10_rate_constant_per_s": {"rev-vdW-DF2": [10.7, 11.4, 11.8], "r²SCAN+rVV10": [11.0, 11.6, 12.0], "optB88-vdW": [10.5, 11.2, 11.6], "range": [0.5, 0.4, 0.4]}, "unbound_at_this_structure_or_too_weakly_bound_for_a_rate_in": ["RPBE"]}, "in_rev-vdW-DF2": {"bonded": "no bond to the slab", "bonds_to_the_slab_Å": "none, and the nearest contact is 2.50 Å", "own_bonds_Å": {"I1–H2": 1.75}, "bader_charge_e": -0.25, "bader_charges_e": {"I1": -0.15, "H2": -0.1}, "work_function_eV": {"clean": 4.21, "with_it": 4.45}, "largest_move_of_a_slab_atom_Å": 0.09, "wavenumbers_cm-1": "10 14 29 308 453 1140", "poses_and_their_eV_above_it_on_the_structures_mesh": [["no bond to the slab", 0.0], ["no bond to the slab", 0.05]], "structure_Å": "I1 0.00 0.00 2.85; H2 0.90 -0.89 1.65"}, "doubts": ["Some of these results are doubtful; see the notes after them."], "notes_on_the_results": {"doubts": ["In DFT 1 of its 6 starts didn't stay whole, and the lowest of those became H* + I*, so this minimum may be a high and short-lived one, whose energy is no guide to how strongly the face binds it."]}, "run_times": ["a search for a fragment's poses with the learned potential PET-MAD (86 atoms): 326 s on 16 vCPUs (Intel Xeon).", "relaxations with a learned potential, and not DFT (86 atoms): 3 s on one shared H100.", "rev-vdW-DF2 relaxation of a slab, 7 runs (84 to 86 atoms): 34 to 135 s each on 16 vCPUs (AMD EPYC, Intel Xeon).", "rev-vdW-DF2 single point on a slab, with a search for lower electronic states, 3 runs (84 to 86 atoms): 63 to 393 s each on 16 vCPUs (AMD EPYC, Intel Xeon).", "r²SCAN+rVV10 single point on a slab, with a search for lower electronic states, 2 runs (84 to 86 atoms): 84 to 99 s each on 16 vCPUs (AMD EPYC).", "optB88-vdW single point on a slab, with a search for lower electronic states, 2 runs (84 to 86 atoms): 56 to 105 s each on 16 vCPUs (AMD EPYC, Intel Xeon).", "RPBE single point on a slab, with a search for lower electronic states, 2 runs (84 to 86 atoms): 31 to 46 s each on 16 vCPUs (AMD EPYC, Intel Xeon).", "rev-vdW-DF2 force constants of an adsorbate by finite differences in the DFT code (86 atoms): 366 s on 16 vCPUs (Intel Xeon)."]}